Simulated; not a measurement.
{"formula": "ZrS2", "space_group": "P-3m1", "property": "point defect", "of": {"defect": "interstitial S"}, "method": {"name": "HSE06 supercell at one k-point, with the atoms held where r²SCAN+rVV10 left them after a search in PBEsol, and corrected for its size", "program": "VASP 6.6.1, with our DFT code for the band gap and the permittivities, and pydefect 0.10.1 for the correction", "known_error": "This sort of defect wasn't checked systematically, but donors' levels deeper than 0.1 eV were 0.3 eV from measured ones on average, and anion vacancies' 0.5 eV."}, "notes": ["Charges from +2 to −2 were calculated, in a supercell of 54 atoms whose images lie 11.0 Å apart. There, at one k-point, VASP relaxed 19 defect structures with PBEsol, and then, with r²SCAN+rVV10, the best at each charge that the defect held. A relaxation stops, often at its first step in the second functional, once it is predicted to gain under 4 meV more in the first or 8 meV in the second, and that gain is counted. One that runs out of steps may have up to 50 meV left. The size correction (after Kumagai and Oba) uses a static permittivity of 6 to 43 by axis.", "Only the nearest neighbours are listed, so longer bonds may be left out.", "The remaining notes are on the crystal's structure and ground state.", "The gap in r²SCAN+rVV10 is typically 20 to 30% too narrow, by our tests."], "caution": "Some of these results are doubtful; see the notes after them.", "values": {"host_band_gap_eV": 1.67, "stable_charges": [2, 0], "transition_levels": [{"charges": "+2/0", "above_valence_band_eV": 0.48, "below_conduction_band_eV": 1.19}]}, "structure": {"cell": {"a": 3.674, "c": 5.86}, "sites": [["Zr", "1a", 0, 0, 0], ["S", "2d", "1/3", "2/3", 0.2462]], "relaxed_in": "r²SCAN+rVV10", "starting_structure": "a calculated one from the Materials Project"}, "ground_state": {"method": "r²SCAN+rVV10", "program": "our DFT code", "energy_above_hull_meV_per_atom": 0, "magnetic_order": "none"}, "notes_on_the_results": {"notes": ["VASP then ran HSE06 on five of the defect's structures and on the perfect cell, with the atoms held. Those are the states that were stable in r²SCAN or might become so, and the hybrid hasn't tested any other charge. The valence-band top is the perfect cell's highest level, moved by r²SCAN's step from its k-point to the true top, and the gap of 1.7 eV is HSE06's by our DFT code.", "As the Fermi level rises through the gap, the defect's charge goes from +2 to 0. (+2/0) lies 0.48 eV above the valence-band top and 1.19 eV below the conduction-band bottom. It takes more than one electron at once (negative U), and there the charge +1 lies 0.53 eV higher. No negative state was found to be stable in the gap (though the crossing (0/−2) lies only 0.05 eV inside the conduction band).", "Counting from the valence-band top, the study from r²SCAN+rVV10's energies, in the same gap, has (+2/0) at 0.47 eV; (0/−2) at 1.64 eV.", "At a charge of 0, it has 1 S at 2.08 Å, and one S atom has moved 1.1 Å away from it. At a charge of +2, it has 2 S at 2.03 to 2.13 Å.", "At a charge of +2 at least one starting structure didn't settle, or rearranged the whole cell, and is left out."]}, "run_times": {"this_property": ["Our DFT code, r²SCAN single point, 2 runs (3 atoms): 1 s (144 k-points) and 2 s (700 k-points) on 4 vCPUs (AMD EPYC).", "Our DFT code, r²SCAN single point with band energies, 3 runs (3 atoms): from 2 s (144 k-points, bands at 127 k-points) to 2 s (288 k-points, bands at 4 k-points) on 4 vCPUs (AMD EPYC), summing to 6 s.", "Our DFT code, HSE06 single point with band energies (3 atoms, 288 k-points, bands at 3 k-points): 45 s on 16 vCPUs (AMD EPYC).", "Our DFT code, r²SCAN DFPT Γ-point phonons, permittivity and Born charges with their ground state (3 atoms, 288 k-points, 288-point k-mesh for the field's response in a reduced basis): 54 s on 4 vCPUs (AMD EPYC).", "pydefect, finite-size charge corrections, 21 runs: 2 to 3 s each on 4 vCPUs (AMD EPYC), summing to 55 s.", "Its runs, timed or not, include those on the perfect crystal, and the semilocal search for the defect's structures."]}}